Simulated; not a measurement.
{"formula": "NaBe2(BO3)F2", "space_group": "C2", "property": "a calculation that gave no result", "of": {"calculation": "a search for hops in a learned potential", "settings": {"ion": "F", "by": "interstitial"}}, "method": {"name": "a search for hops in a learned potential, for the crystal as relaxed in r²SCAN", "program": "UPET 0.3.1, and the DFT code"}, "notes": ["The remaining notes are on the crystal's structure and ground state.", "The gap in r²SCAN is typically 20 to 30% too narrow, by our tests."], "structure": {"cell": {"a": 12.523, "b": 8.674, "c": 7.582, "beta": 113.76}, "sites": [["Na", "2a", 0, 0, 0], ["Na", "2a", 0, 0.3972, 0], ["Na", "2b", 0, 0.263, 0.5], ["Na", "2b", 0, 0.8555, 0.5], ["Be", "4c", 0.1805, 0.4866, 0.7985], ["Be", "4c", 0.188, 0.7652, 0.3004], ["Be", "4c", 0.2163, 0.0172, 0.8048], ["Be", "4c", 0.2237, 0.2348, 0.3047], ["B", "4c", 0.2104, 0.7539, 0.9749], ["B", "4c", 0.2258, 0.4958, 0.4844], ["O", "4c", 0.1993, 0.6751, 0.8118], ["O", "4c", 0.2048, 0.6739, 0.1268], ["O", "4c", 0.2205, 0.4139, 0.6354], ["O", "4c", 0.2244, 0.6529, 0.4859], ["O", "4c", 0.2328, 0.9099, 0.991], ["O", "4c", 0.2381, 0.4198, 0.3351], ["F", "4c", 0.0543, 0.4416, 0.7532], ["F", "4c", 0.0642, 0.8259, 0.247], ["F", "4c", 0.0888, 0.0594, 0.6938], ["F", "4c", 0.0963, 0.196, 0.1872]], "relaxed_in": "r²SCAN", "starting_structure": "a measured one from the Crystallography Open Database"}, "ground_state": {"method": "r²SCAN", "program": "dft", "energy_above_hull_meV_per_atom": 6, "magnetic_order": "none"}, "notes_on_the_results": {"notes": ["No barrier is given for interstitial F, since the search in the learned potential failed to reach the saddle of a hop that may decide the barrier, and a second search, in PET-OMat, gave no sound path either. So DFT had no sound path to calculate. The search ran in the learned potential PET-MAD, in a supercell of 72 atoms that repeats every 8.7 Å, with the crystal's lattice held. The interstitial and its saddles were then relaxed again in a cell of 288 atoms (15.2 Å), whose energies are given. The potential has no notion of charge. In PET-MAD the perfect supercell is slightly unstable: relaxed from small random shifts, its atoms end up to 0.35 Å from their sites, and its energy falls by 0.6 meV per atom, or 0.05 eV in all. The hops are those of the distorted supercell, with one of each kind standing for the rest. The interstitial can rest in several forms. Form A is at (0.09, 0.51, 0.35), with 1 B at 1.46 Å. Form B, which is 0.08 eV higher, is a pair of F atoms 2.51 Å apart that share one F1 site. Form C, which is 0.18 eV higher, is at (0.38, 0.71, 0.08), with 1 B at 1.48 Å. Form D, which is 0.11 eV higher, is at (0.08, 0.79, 0.87), with 1 B at 1.45 Å. Form E, which is 0.18 eV higher, is at (0.02, 0.59, 0.55), with 1 Be at 1.52 Å and 1 Na at 2.26 Å. Form F, which is 0.24 eV higher, is at (0.02, 0.63, 0.13), with 1 Be at 1.51 Å and 1 Na at 2.17 Å. Form G, which is 0.41 eV higher, is at (0.40, 0.53, 0.60), with 1 B at 1.47 Å. Form H is 0.44 eV higher. Energies are counted from the interstitial's lowest form. The interstitial's lowest hops are one from form A to form F, of 1.91 Å, with its saddle at 0.61 eV; one from form F to form G, in which 2 atoms move together, by 2.06 and 1.88 Å, at 0.88 eV; one from form B to form G, in which 3 atoms move, but not in step, by 2.84, 2.06 and 0.75 Å, at 0.88 eV; one from form D to form F, of 2.74 Å, at 0.95 eV; one from form D to form C, in which 2 atoms move together, by 2.71 and 2.08 Å, at 0.95 eV. Of 80 candidate hops, 30 were followed to a saddle. The search dropped 7 of the 80 beforehand, for lying over about 5 eV halfway or for sliding to another resting place. As the potential relaxes them, without DFT, the hops that it followed to a saddle cross the crystal along ⟨011⟩ at 0.96 eV, which is at best an upper limit. That figure doesn't count as a value. Halfway along, and roughly relaxed by the potential in the smaller cell, 7 hops whose saddles weren't reached lie at 0.07 eV, 0.30 eV, 0.36 eV (though its saddle is probably over 0.44), 0.48 eV, 0.48 eV, 0.48 eV and 0.59 eV. The search broke down there, so that is no result. 5 of their bands had their highest images at 25.69 eV, 3.20 eV, 0.52 eV, 1.34 eV and 11.60 eV when given up, which is no result either. The search was then repeated with PET-OMat as the potential. As the potential relaxes them, without DFT, the hops that it followed to a saddle cross the crystal along b at 0.97 eV, which is at best an upper limit. That figure doesn't count as a value. As the potential relaxes it, a form of the interstitial has equivalent places 0.6 Å apart, which the search counts as one. No saddle was sought for the step between them, so if the path needs that step, the barrier may be higher. Halfway along, and roughly relaxed by the potential in the smaller cell, 5 hops whose saddles weren't reached lie at 0.04 eV (though its saddle is probably over 0.35), 0.04 eV (though its saddle is probably over 0.27), 0.31 eV, 0.36 eV and 0.38 eV. The search broke down there, so that is no result. 3 of their bands had their highest images at 9.85 eV, 8.63 eV and 10.32 eV when given up, which is no result either. Every barrier, place, length and energy here, but the perfect crystal's, comes from structures that the learned potential relaxed and DFT didn't. Fixed settings of the search for hops, unless a run says otherwise: BFGS relaxes the defect's forms to 0.015 eV/Å or for 150 steps, whichever comes first. Each hop is first relaxed halfway along, in up to 5 of the roomiest ways past the atoms in between. Only hops that may bear on a barrier, and a few more, get a band, by one of those ways. Another way gets one only if its middle lies below that band's top, so a lower way can be missed. A band starts with 5 to 9 images between its ends, and has springs of 1 eV/Å² and the improved tangent. FIRE moves it to 0.3 eV/Å or for 25 steps, and then, with its top image climbing and looser limits for the others, to 0.04 eV/Å or for 80 steps. A band that passes a resting place is split there. A top image that hasn't settled is then moved on its own, by BFGS. A hop is given up if its ends relax to other places, if over 0.12 eV/Å is left on its top image, or if an atom jumps over 2.2 Å between images. In a larger cell BFGS relaxes each form and saddle to 0.01 eV/Å or for 110 steps, with a saddle kept from moving along its unstable mode, or along its band if none is found. It counts as lost there if its fastest atom's distance to one of its 4 nearest neighbours changes by over 0.3 Å. Any band still running 120 minutes into the search is stopped, and so is any relaxation at 180 minutes. Fixed settings of the denser bands in PET-MAD: up to 12 hops that still have no saddle, and may decide the easiest path or the barrier that was asked for, get such bands from two starts, and keep the lower. Those have 7 to 35 images between their ends, whatever number the run has set, and springs of 5 eV/Å². FIRE moves them whole for up to 250 steps, and only then do their top images climb, by BFGS. They are given up 220 minutes into the search, and in this potential the search's other two limits on time are 180 minutes longer than usual. Within one search, any second potential only recalculates the energies, with no atom moved, and its figures aren't given here."]}, "run_times": {"this_calculation": ["The learned potential PET-MAD, relaxations and nudged elastic bands for an interstitial's hops, then single points of the smaller cell in PET-OMat (73 atoms, at least 30 paths, minima and saddles relaxed again with 289 atoms): 5.1 h on 16 vCPUs (Intel Xeon).", "The learned potential PET-OMat, relaxations and nudged elastic bands for an interstitial's hops, then single points of the smaller cell in PET-MAD (73 atoms, at least 34 paths, minima and saddles relaxed again with 289 atoms): 4.7 h on 16 vCPUs (AMD EPYC).", "Together these used 157 vCPU-hours."]}}